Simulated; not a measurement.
{"formula": "Sc2GaSn3", "space_group": "I4_1/amd", "property": "optical response and colour of a metal", "method": {"name": "r²SCAN", "program": "dft", "known_error": "In our tests on 21 metals, its reflectance near 633 nm missed the measured one by 4 percentage points in the median, but by 19 to 28 in copper, TiN and AuAl₂, and in an earlier test by 38 in VN."}, "notes": ["The spectrum is that of independent particles, without local fields or spin–orbit coupling. The free electrons' damping isn't calculated, but taken as 0.1 eV. The transitions between bands are smeared by 0.1 eV, and their lifetimes, which would smooth peaks and dips, are left out.", "A reflectance is a flat surface's at normal incidence, and the colour is that of its mirror reflection in daylight. They and ε are means over polarisations. The film is free-standing and has that mean ε, and the sunlight is AM1.5G. The sphere is far smaller than the wavelength, and a value for a range is a mean over photon energy.", "The lowest plasmon is taken as the first energy at which ε₁ rises through zero with an ε₂ under 2, or under 5 if that zero is sharp. The strongest peak of energy loss can lie far higher. Over 8 eV ε₁ often grazes zero, so the plasmon can be many eV wide, and another zero could have counted. Its energy hasn't been tested against measurement."], "structure": {"origin_choice": 2, "cell": {"a": 4.155, "c": 30.686}, "sites": [["Sc", "8e", 0, 0.25, 0.2017], ["Ga", "4a", 0, 0.75, 0.125], ["Sn", "4b", 0, 0.25, 0.375], ["Sn", "8e", 0, 0.25, 0.0349]], "relaxed_in": "r²SCAN", "starting_structure": "a calculated one, made by putting other elements into a structure from the Materials Project or the Crystallography Open Database and relaxing it with the learned potential PET-OMat"}, "values": {"unscreened_plasma_energy_of_free_electrons_eV": 4.56, "least_unscreened_plasma_energy_over_polarisations_eV": 2.93, "polarisation_of_plasmon_and_onset": "across c", "lowest_plasmon_eV": 14.49, "interband_onset_eV": null, "reflectance_percent": {"450 nm": 55, "550 nm": 59, "633 nm": 60, "650 nm": 60}, "permittivity_at_633_nm": {"ε1": -4.6, "ε2": 22}, "interband_ε2": {"0.5 eV": 80, "0.75 eV": 61, "1 eV": 59, "1.25 eV": 37, "1.5 eV": 27, "2 eV": 21, "3 eV": 17, "5 eV": 10}, "plasmonic_quality_−ε1/ε2_at_633_nm": 0.21, "colour_CIELAB": {"L*": 81, "a*": -1, "b*": 3, "C*": 3}, "sunlight_absorbed_by_an_opaque_piece_percent": 35, "daylight_through_a_10_nm_film_percent": 21, "width_of_hyperbolic_range_eV": 0.0, "absorption_of_a_small_sphere_in_water_um2_per_um3": {"400 to 700 nm": 14, "700 to 1350 nm": 4.1}, "mean_interband_ε2_from_800_to_2500_nm": 50}, "ground_state": {"method": "r²SCAN", "program": "dft", "energy_above_hull_meV_per_atom": 34, "magnetic_order": "none"}, "notes_on_the_results": {"notes": ["The free electrons' plasma energy is 4.56 eV (5.2 across c and 2.9 along c). The plasmon is given for light polarised across c, where the crystal conducts best. With the transitions between bands, the lowest plasmon lies at 14.49 eV, where that polarisation's ε₁ rises through zero and ε₂, with the free electrons' part, is 0.15.", "For light polarised across c, the ε₂ of the transitions between bands is already over 1 at 0.3 eV, the lowest energy that is looked at, so no onset is given. A clear window, in which it stays under 1 just above the plasmon, is looked for only where the plasmon lies under 5 eV.", "At 633 nm, depending on the polarisation, it reflects 58% across c and 63% along c, a contrast of 5 points.", "The absorption of a small sphere of it in water has no strong, clear peak between 0.5 and 5 eV, but rises to 52 μm² per μm³ by 5 eV. The sphere's plasmon needs ε₁ near −3.5 and a small ε₂.", "From 0.3 eV, the lowest energy that is looked at, to 0.41 eV, ε₁ is negative for one polarisation and positive for another. But to count as hyperbolic it has to be larger in size than ε₂ in both, and no such range is 0.05 eV wide. Within that stretch it comes nearest at 0.30 eV, where ε is −222 + 169i across c and 48 + 219i along c."]}, "run_times": {"this_property": ["r²SCAN single point with independent-particle optics (12 atoms, 256 k-points, 128-point k-mesh for the optics, 175 bands, k·p interpolation between the k-points): 1.8 min on 4 vCPUs (AMD EPYC)."]}}